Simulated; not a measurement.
{"formula": "Na2Ti3Cl8", "space_group": "C2/m", "property": "electric field gradients and quadrupole couplings", "method": {"name": "r²SCAN+U (U = 1.4 eV on Ti)", "program": "dft", "known_error": "In our tests on 74 crystals, none a known magnet or with a U, 83 quadrupole couplings lay typically 10% from the measured ones, but small ones can be far off, and in four salts with nearly degenerate d orbitals Fe's Mössbauer splittings were mostly 1.6 to 3 times too large."}, "notes": ["The gradients are for atoms at rest. Vzz is the tensor's principal value of largest size. A coupling is the size of eQVzz/h, for the isotope's tabulated quadrupole moment Q (Stone, IAEA, INDC(NDS)-0833, 2021). A site's number counts its element's sites in the structure's order.", "The gradients are those of the magnetic state, whose order, uneven filling of the orbitals or slight distortion can give a site a gradient or an asymmetry that the structure's symmetry forbids. Where it makes a site's atoms differ, the largest is given. An NQR line leaves out the hyperfine field of that order, which would split it.", "The remaining notes are on the crystal's structure and ground state.", "In our tests on five chlorides and bromides, the gap in r²SCAN with a U was up to 1.5 eV too narrow.", "r²SCAN+U can choose the wrong magnetic order, or give one to a crystal that really has none.", "With a U, an order of the d orbitals can distort a crystal far more than it really does."], "caution": "Some of these results are doubtful; see the notes after them.", "values": {"sites": {"Na": {"Vzz_1e21_V_per_m2": -0.46, "asymmetry": 0.13, "isotope": "23Na", "quadrupole_coupling_size_MHz": 1.16, "highest_NQR_line_MHz": 0.583}, "Ti1": {"Vzz_1e21_V_per_m2": 4.32, "asymmetry": 0.98, "isotope": "49Ti", "quadrupole_coupling_size_MHz": 25.8, "highest_NQR_line_MHz": 4.96}, "Ti2": {"Vzz_1e21_V_per_m2": 4.38, "asymmetry": 0.91, "isotope": "49Ti", "quadrupole_coupling_size_MHz": 26.2, "highest_NQR_line_MHz": 5.11}, "Cl1": {"Vzz_1e21_V_per_m2": -1.49, "asymmetry": 0.28, "Vzz_axis": "at 59° to its shortest bond (to Ti)", "isotope": "35Cl", "quadrupole_coupling_size_MHz": 2.94, "highest_NQR_line_MHz": 1.49}, "Cl2": {"Vzz_1e21_V_per_m2": -4.94, "asymmetry": 0.06, "Vzz_axis": "at 86° to its shortest bond (to Ti)", "isotope": "35Cl", "quadrupole_coupling_size_MHz": 9.75, "highest_NQR_line_MHz": 4.88}, "Cl3": {"Vzz_1e21_V_per_m2": -4.74, "asymmetry": 0.03, "Vzz_axis": "at 88° to its shortest bond (to Ti)", "isotope": "35Cl", "quadrupole_coupling_size_MHz": 9.36, "highest_NQR_line_MHz": 4.68}}}, "structure": {"cell": {"a": 12.965, "b": 7.516, "c": 7.844, "beta": 123.5}, "sites": [["Na", "4i", 0.3413, 0, 0.5264], ["Ti", "2a", 0, 0, 0], ["Ti", "4e", 0.25, 0.25, 0], ["Cl", "4i", 0.0959, 0, 0.786], ["Cl", "4i", 0.3994, 0, 0.2213], ["Cl", "8j", 0.1605, 0.2384, 0.2216]], "relaxed_in": "r²SCAN+U (U = 1.4 eV on Ti)", "starting_structure": "a measured one from the Crystallography Open Database"}, "ground_state": {"method": "r²SCAN+U", "program": "dft", "energy_above_hull_meV_per_atom": 3, "magnetic_order": "ferrimagnetic", "kind_of_order_is_decided_in_this_method": false}, "notes_on_the_results": {"notes": ["By Löwdin's projections, Cl1's p orbital along the axis of Vzz holds 1.87 electrons, and the two across it 1.84 each on average; Cl2's p orbital along the axis of Vzz holds 1.93 electrons, and the two across it 1.85 each on average; Cl3's p orbital along the axis of Vzz holds 1.93 electrons, and the two across it 1.85 each on average. These counts move charge from anions to cations, so they compare only between sites with like neighbours, and to about 0.03 electron. In our tests an imbalance of under 0.2 electron followed the gradient poorly.", "Where the asymmetry is near 1, Vzz's sign and axis say little.", "The remaining notes are on the crystal's structure and ground state.", "The crystal's structure is within 0.1 Å of space group R-3m.", "The crystal's relaxation began in space group R-3m with 13 atoms in the primitive cell, and didn't keep that symmetry.", "The magnetic order is undecided, since the lowest states are too close to rank with confidence.", "The electrons with a U may settle in several states, and this is the lowest that a search found in this cell."]}, "run_times": {"this_property": ["r²SCAN+U single point with electric field gradients (13 atoms, 128 k-points, spin-polarised): 19 s on 16 vCPUs (AMD EPYC).", "r²SCAN+U single point (13 atoms, 128 k-points, spin-polarised): 31 s on 16 vCPUs (AMD EPYC).", "Together these used 13 vCPU-minutes."]}}